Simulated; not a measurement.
{"formula": "Ca2SiO4", "space_group": "Pnma", "property": "point defect", "of": {"defect": "Ca vacancy", "site": ["Ca", "4a", 0, 0, 0]}, "method": {"name": "HSE06 supercell at one k-point, with the atoms relaxed from where r²SCAN left them after a search in PBEsol, and corrected for its size, with r²SCAN's changes of energy in a larger supercell of 280 atoms", "program": "VASP 6.6.1, with our DFT code for the band gap and the permittivities, and pydefect 0.10.1 for the correction", "known_error": "This sort of defect wasn't checked systematically, but donors' levels deeper than 0.1 eV were 0.3 eV from measured ones on average, and anion vacancies' 0.5 eV; it binds localised holes less deeply than our study in r²SCAN, by up to 2 eV in the widest gaps; those tests had no larger supercell and no relaxation in the hybrid."}, "notes": ["At a charge of 0 or above, the vacancy's holes can bond the anions around it in many ways. So further starting structures brought those anions together, or moved one towards the empty site. The most promising new structures, if any, were also relaxed in r²SCAN, and count where it finds them clearly lower. A still lower one isn't ruled out.", "The remaining notes are on the crystal's structure and ground state.", "The gap in r²SCAN is typically 20 to 30% too narrow, by our tests."], "caution": "Some of these results are doubtful; see the notes after them.", "structure": {"cell": {"a": 11.206, "b": 6.748, "c": 5.075}, "sites": [["Ca", "4a", 0, 0, 0], ["Ca", "4c", 0.2193, 0.25, 0.4903], ["Si", "4c", 0.4036, 0.25, 0.9272], ["O", "4c", 0.0391, 0.25, 0.7028], ["O", "4c", 0.4073, 0.25, 0.2475], ["O", "8d", 0.1623, 0.5555, 0.297]], "relaxed_in": "r²SCAN", "starting_structure": "a measured one from the Crystallography Open Database"}, "values": {"host_band_gap_eV": 5.95, "stable_charges": null, "transition_levels": [{"charges": "0/-1", "above_valence_band_eV": null, "below_conduction_band_eV": null}, {"charges": "-1/-2", "above_valence_band_eV": 1.55, "below_conduction_band_eV": 4.4}], "capture_of_a_carrier": {"charge_before": -1, "captures": "electron", "zero_phonon_line_eV": 4.4, "relaxation_energy_eV": 1.3, "mean_phonon_energy_meV": 69, "huang_rhys_factor": 18.7, "classical_barrier_to_nonradiative_capture_eV": 1.86, "emission_peak_if_radiative_eV": 3.1, "emission_width_at_300_K_eV": 0.75}}, "ground_state": {"method": "r²SCAN", "program": "our DFT code", "energy_above_hull_meV_per_atom": 0, "magnetic_order": "none"}, "notes_on_the_results": {"notes": ["Charges from +2 to −2 were calculated, in a supercell of 112 atoms whose images lie 12.2 Å apart. There, at one mean-value k-point, away from Γ, VASP relaxed 90 defect structures with PBEsol, and then, with r²SCAN, the best at each charge that the defect held. A relaxation stops, often at its first step in the second functional, once it is predicted to gain under 4 meV more in the first or 8 meV in the second, and that gain is counted. One that runs out of steps may have up to 50 meV left. The size correction (after Kumagai and Oba) uses a static permittivity of 7.2 to 8.1 by axis. Each of two sites of Ca had its own search through the charges. The numbers here are for the site Ca1, on which the defect costs least in r²SCAN, to within 0.1 eV, in mid-gap.", "VASP then relaxed the perfect cell and six of the defect's structures in HSE06, on the same lattice. The perfect cell's atoms moved by up to 0.01 Å, which gained 0.02 eV, and the defect's structures were given the same moves beforehand. The valence-band top is the perfect cell's highest level, moved by r²SCAN's step from its k-point to the true top. The gap of 5.95 eV is HSE06's by our DFT code on r²SCAN's structure, plus the 0.02 eV by which relaxing widened it at the cell's k-point.", "The study in r²SCAN has these doubts. At a charge of 0 the second hole comes out 1.67 eV less deep than the first, but from plain r²SCAN, which tends to spread such carriers. So that charge may well lie lower, and its energy and levels aren't settled. By this method a hole also traps itself in the perfect crystal, by 0.75 eV, so no more than the rest of its depth binds it to the defect. The hybrid started only from its structures, so a level beside a charge of 0 isn't settled here either.", "With r²SCAN, VASP also relaxed the states that are stable or nearly so in a larger supercell, of 280 atoms whose images lie 16.6 Å apart, and corrected them likewise. That changed their energies by −0.03 eV at 0, −0.01 eV at −1 and −0.05 eV at −2. HSE06 wasn't run in that cell, and its energies at those charges are given the same changes.", "As the Fermi level rises through the gap, the defect's charge seems to go from 0 to −1, then −2. (0/−1) isn't settled, and came out 1.25 eV above the valence-band top and 4.70 eV below the conduction-band bottom. (−1/−2) lies 1.55 eV above the valence-band top and 4.40 eV below the conduction-band bottom.", "Counting from the valence-band top, the study from r²SCAN's energies, in HSE06's gap of 5.93 eV on r²SCAN's structure, has (0/−1) unsettled at 0.74 eV; (−1/−2) at 2.40 eV. That study's energy at a charge of −1 isn't plain r²SCAN's, whose self-interaction tends to spread a carrier. The trapped hole's energy is taken from its orbital, as calculated in the same structure without that carrier. Not all of that study's levels are settled.", "At a charge of −2, its 6 nearest O (at first 2.30 to 2.39 Å away) move by 0.1 to 0.3 Å outwards. At a charge of −1, with one unpaired electron and 64% of the atoms' spin on one O, its 6 nearest O (at first 2.30 to 2.39 Å away) move by up to 0.3 Å outwards. At a charge of 0, with two unpaired electrons and 89% of the atoms' spin on four O, its 6 nearest O (at first 2.30 to 2.39 Å away) move by up to 0.2 Å outwards.", "At a charge of +2, −1 and +1 the run of a structure that isn't among the stable ones in r²SCAN didn't finish soundly, and is left out.", "The defect's own relaxation in HSE06 gained 0.13 eV at 0, 0.02 eV at −1 and 0.02 eV at −2. With self-interaction taken out, the study in r²SCAN traps a hole 2.40 eV from the valence-band top, at a charge of −1. Methods can differ by half an eV or more on such a carrier, even on one structure.", "At a charge of −1 the defect can capture an electron from the conduction-band bottom, which frees 4.40 eV. The atoms then move, by 2.1 amu^½ Å in mass-weighted distance, and give 1.30 eV to phonons, so the emission peaks at 3.10 eV. Of that relaxation, 0.35 eV is the correction for the cell's size, mostly for the ions' polarisation beyond it. The motion and its forces are only those within the cell. By the forces that set off that motion, the phonons' mean energy is 69 meV, and so the Huang–Rhys factor is 19. That makes the band 0.70 eV wide at half its height in the cold, and 0.75 eV at 300 K. The two states' parabolas cross 1.9 eV up, which is the classical barrier to capture without light. Any error in HSE06's gap passes into these energies. Stiff modes rule the phonons' mean energy, so the Huang–Rhys factor is a lower bound. In our one test, HSE06 put the emission of C in GaN 0.6 eV too low.", "The levels on the other site are only for information, and are from r²SCAN's energies in the first supercell, counted from HSE06's valence-band top. On Ca2 it costs 1.19 eV more in mid-gap, and has (+3/+2) at 0.50 eV; (+2/−1) unsettled at 0.58 eV; (−1/−2) at 2.44 eV. Another site is within 0.1 eV of the cheapest somewhere in the gap, and its donor and deepest levels may differ from the reported site's by over 0.25 eV, so the real crystal may have both sites' levels. So a lower state on another site may have been missed.", "Each charge's spin was chosen at a k-point that splits degenerate levels, and in PBEsol unless another came close there, so a higher one may be the true one. An element's sites are numbered in the order in which the structure lists them.", "HSE06 often makes so wide a gap too narrow, by a few tenths of an eV or, in the widest, by over 2 eV, so levels may lie further from one edge or both than is given, and one just inside the true gap may be missed."]}, "run_times": {"this_property": ["Our DFT code, r²SCAN single point (28 atoms, 24 k-points): 14 s on 4 vCPUs (AMD EPYC).", "Our DFT code, HSE06 single point with band energies (28 atoms, 18 k-points, bands at 8 k-points): 2.5 min on 16 vCPUs (AMD EPYC).", "Our DFT code, r²SCAN single point with band energies (28 atoms, 64 k-points, bands at 4 k-points): 24 s on 4 vCPUs (AMD EPYC).", "Our DFT code, r²SCAN DFPT Γ-point phonons, permittivity and Born charges with their ground state (28 atoms, 24 k-points, further k-points of its own for the field's response): 63 s on 16 vCPUs (AMD EPYC).", "pydefect, finite-size charge corrections, 106 runs: 2 to 7 s each on 4 vCPUs, summing to 5.1 min.", "Its runs, timed or not, include those on the perfect crystal, and the semilocal search for the defect's structures."]}}